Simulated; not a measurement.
{"formula": "CuAu14Zn", "space_group": "Amm2", "property": "relaxed structure and formation energy", "method": {"name": "r²SCAN", "program": "dft", "known_error": "On alloys and other crystals with few anions or none in our tests, it missed measured formation enthalpies by 0.05 eV per atom and volumes by 1.5% on average. Its competing phases and elements may have used any of our builds. Put on one zero, their energies agreed within 0.13 meV per atom in nine of ten, but about one magnetic run in fifty ended in another state."}, "notes": ["A learned potential took the relaxation's first steps, and DFT finished it. No distortion of lower symmetry was looked for, except any that an order of spins or orbitals brings, so the crystal may be unstable against one.", "The values with spin–orbit coupling rest on a further run, with no atom moved. All the others leave it out.", "The hull is built from a list of measured and predicted phases of these elements, in the same method. Most of those were relaxed by a learned potential and then loosely by DFT, which in a few left the potential's cell as it was.", "In our tests the cohesive energies of 22 transition metals missed by 0.4 eV per atom on average, and a compound carries its elements' errors in proportion.", "The states at the Fermi level are averaged over about 0.1 eV.", "A label such as Au1 counts that element's sites, in the structure's order.", "The formation energy is relative to fcc Cu, fcc Au and hcp Zn.", "Our list of phases has no other structure of this formula, so none was compared."], "values": {"formation_energy_eV_per_atom": -0.026, "energy_above_hull_meV_per_atom": 20, "cohesive_energy_eV_per_atom": 3.36, "band_gap_eV": 0.0, "states_at_fermi_level_per_eV_per_atom": 0.26, "unenhanced_sommerfeld_coefficient_mJ_per_K2_per_mol_of_atoms": 0.62, "density_g_per_cm3": 17.59, "volume_Å3_per_atom": 17.03, "magnetic_order": "none", "formation_energy_with_spin_orbit_eV_per_atom": -0.029, "band_gap_with_spin_orbit_eV": 0.0, "states_at_fermi_level_with_spin_orbit_per_eV_per_atom": 0.27, "dimensions_of_bonding": 3, "is_polar": true, "nearest_neighbours_Å": {"Au–Zn": 2.75, "Cu–Au": 2.75, "Au–Au": 2.83}, "neighbours": {"Cu": "10 Au (4 at 2.75, 2 at 2.81 and 4 at 2.90 Å) and 2 Zn at 2.93 Å [anticuboctahedron]", "Au1 and Au2": "12 Au at 2.83 to 3.02 Å [anticuboctahedron]", "Au3": "11 Au at 2.83 to 2.94 Å and 1 Cu at 2.90 Å [cuboctahedron]", "Au4": "11 Au at 2.84 to 2.93 Å and 1 Zn at 2.91 Å [cuboctahedron]", "Au5": "2 Zn at 2.81 and 2.90 Å, 2 Cu at 2.81 and 2.90 Å and 8 Au (6 at 2.85, 1 at 2.92 and 1 at 2.94 Å) [anticuboctahedron]", "Au6": "12 Au at 2.83 to 3.01 Å [anticuboctahedron]", "Au7": "1 Cu at 2.75 Å, 1 Zn at 2.75 Å and 10 Au at 2.83 to 3.02 Å [cuboctahedron]", "Zn": "10 Au at 2.75 to 2.91 Å and 2 Cu at 2.93 Å [anticuboctahedron]"}, "lowest_mixture_of_other_formulas": [{"formula": "Au", "share_of_atoms": 0.562}, {"formula": "Au3Zn", "space_group": "Cmce", "share_of_atoms": 0.25, "formation_energy_eV_per_atom": -0.149, "structure_is_from": "the Materials Project"}, {"formula": "CuAu2", "space_group": "I4/mmm", "share_of_atoms": 0.188, "formation_energy_eV_per_atom": -0.046, "structure_is_from": "Alexandria"}], "energy_above_that_mixture_meV_per_atom": 20}, "structure": {"cell": {"a": 9.477, "b": 5.86, "c": 9.811}, "sites": [["Cu", "2a", 0, 0, 0], ["Au", "2b", 0.5, 0, 0.1529], ["Au", "2b", 0.5, 0, 0.6532], ["Au", "4c", 0.2472, 0, 0.8262], ["Au", "4c", 0.2482, 0, 0.3256], ["Au", "4d", 0, 0.2494, 0.2556], ["Au", "4e", 0.5, 0.2498, 0.4057], ["Au", "8f", 0.2337, 0.2498, 0.0727], ["Zn", "2a", 0, 0, 0.5003]], "relaxed_in": "r²SCAN", "before_relaxation": {"source": "a calculated one from the Alexandria database", "space_group": "Amm2", "cell": {"a": 9.401, "b": 5.977, "c": 10.071}, "sites": [["Cu", "2a", 0, 0, 0], ["Au", "2b", 0.5, 0, 0.1562], ["Au", "2b", 0.5, 0, 0.6563], ["Au", "4c", 0.2475, 0, 0.8301], ["Au", "4c", 0.2485, 0, 0.3297], ["Au", "4d", 0, 0.2493, 0.2568], ["Au", "4e", 0.5, 0.25, 0.4092], ["Au", "8f", 0.2351, 0.2494, 0.0761], ["Zn", "2a", 0, 0, 0.501]]}}, "notes_on_the_results": {"notes": ["The relaxed crystal is itself among the listed phases, one from Alexandria.", "No lower state came from starting with parallel spins."]}, "run_times": {"relaxation_and_ground_state": ["The learned potential PET-MAD, first guess at the structure, which DFT may not use (16 atoms): 10 s on 4 vCPUs (AMD EPYC).", "r²SCAN single point, 2 runs (16 atoms): 28 s (120 k-points, light settings) and 35 s (32 k-points, spin-polarised) on 4 vCPUs (Intel Xeon).", "r²SCAN single point, 3 runs (16 atoms): from 17 s (120 k-points, spin-polarised, light settings) to 77 s (864 k-points) on 16 vCPUs (Intel Xeon), summing to 1.9 min.", "r²SCAN relaxation, 2 runs (16 atoms): 32 s (144 k-points, 6 steps) and 3.1 min (864 k-points, 8 steps) on 16 vCPUs (Intel Xeon).", "r²SCAN single point with band energies (16 atoms, 180 k-points, bands at 154 k-points): 59 s on 16 vCPUs (Intel Xeon).", "r²SCAN single point with density of states (16 atoms, 75 k-points, 600-point k-mesh for the density of states): 32 s on 16 vCPUs (Intel Xeon).", "r²SCAN+SOC single point with density of states (16 atoms, 75 k-points, 600-point k-mesh for the density of states): 2.3 min on 16 vCPUs (Intel Xeon).", "Together these used 2.6 vCPU-hours."]}}